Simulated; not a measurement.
{"formula": "SrYFe2O6", "space_group": "Pmn2_1", "property": "orbital make-up of the electronic states", "method": {"name": "r²SCAN+U (U = 2.5 eV on Fe), with Löwdin's projections of the states", "program": "our DFT code", "known_error": "In our tests on eleven compounds of Cr to Ni, VASP's U, which acts on other orbitals than our DFT code's, gave the d states 1 to 9 points more of the valence edge, in one made the lowest empty state another band's, and moved the d states' centre up by up to 0.4 eV and the anion's p down by up to 0.6 in the five where those were compared, while another choice of orbitals often changes a share by 10 to 60% of itself."}, "notes": ["Our DFT code projects the states on free atoms' orbitals, made orthogonal by Löwdin's method, and our own script averages over energy, so counts and shares are approximate.", "A shell's centre is the mean energy of the middle 80% of its filled states, over all its element's atoms, and its marks are the means around their 10% and 90% points. Its count includes its share of the bonds, so a formally empty shell has one too.", "What a shell has below the lowest energy that is counted, as in the 2s bands of N, O and F, is left out, so its count can be short.", "Energies are from the Fermi level, and states are counted down to −12 eV. A shell may have gaps between its marks, so its centre is a mean and needn't be a level. Weight in a distant band can pull a mark far out, and the centre too.", "The U lowers the filled states of the shell that it acts on and raises the empty ones, so these figures depend on its size.", "Densities of states are of both spins, and are converged to about 5%, except beside narrow peaks and in dips. Those at the Fermi level are averaged over about 0.1 eV, so beside a steep edge they take in its tail.", "The rest of the states lies in shells that aren't named, such as most elements' outer s, or in no orbital, as between the atoms. Most metals' empty p shells aren't projected on, so their neighbours' counts and shares take in part of that weight.", "The empty d shell of Sr is projected on for the shares, and not for the counts.", "The d shells of Sr and Y are wide enough to take in part of the neighbours' states, so their weight in the filled states and at the Fermi level can be too high.", "The remaining notes are on the crystal's structure and ground state.", "r²SCAN+U can choose the wrong magnetic order, or give one to a crystal that really has none."], "caution": "The crystal's structure or ground state is in some doubt; see the notes after the results.", "values": {"filled_shells": {"Y 4d": {"electrons_per_atom": 1.1, "centre_eV": -3.49, "lower_mark_eV": -5.9, "upper_mark_eV": -1.8}, "Fe 3d": {"electrons_per_atom": 5.6, "centre_eV": -6.23, "lower_mark_eV": -7.5, "upper_mark_eV": -2.5}, "O 2p": {"electrons_per_atom": 5.1, "centre_eV": -3.02, "lower_mark_eV": -5.8, "upper_mark_eV": -1.4}}, "states_at_the_fermi_level_per_eV_per_atom": 0.21, "mean_states_per_eV_per_atom_in_ranges_from_the_fermi_level": {"−1.5 to 0 eV": 0.32, "−0.3 to 0 eV": 0.13, "0 to 0.3 eV": 0.19, "0 to 1.5 eV": 0.067}, "shares_at_the_fermi_level_percent": {"O 2p": 70, "Fe 3d": 26, "Y 4d": 1, "the rest": 4}, "states_at_the_fermi_level_per_eV_per_atom_of_its_element": {"Sr 4d": 0.01, "Y 4d": 0.013, "Fe 3d": 0.27, "O 2p": 0.24}}, "structure": {"cell": {"a": 7.606, "b": 5.568, "c": 5.39}, "sites": [["Sr", "2a", 0, 0.2224, 0], ["Y", "2a", 0, 0.684, 0.4806], ["Fe", "4b", 0.2491, 0.7618, 0.9935], ["O", "2a", 0, 0.2749, 0.5474], ["O", "2a", 0, 0.7665, 0.8969], ["O", "4b", 0.2012, 0.9442, 0.2977], ["O", "4b", 0.2191, 0.4725, 0.2245]], "relaxed_in": "r²SCAN+U (U = 2.5 eV on Fe)", "starting_structure": "a guess, made by putting other elements into another crystal's structure, and relaxing or resizing it with learned potentials"}, "ground_state": {"method": "r²SCAN+U", "program": "our DFT code", "energy_above_hull_meV_per_atom": 36, "magnetic_order": "antiferromagnetic"}, "notes_on_the_results": {"notes": ["Within 1.5 eV of the Fermi level the density of states, per eV and atom and averaged over about 0.1 eV, is highest (0.99) at the lower end of that range. Unaveraged, it is under 0.002, as in a gap or a very light band, from about +0.72 to +1.52 eV.", "The remaining notes are on the crystal's structure and ground state.", "The electrons with a U may settle in several states, and this is the lowest that a search found in this cell.", "The crystal comes out as a metal with its U, which suits insulators: a U favours moments, and an order of charges or orbitals that would open a gap can be missed."]}, "run_times": {"this_property": ["Our DFT code, r²SCAN+U single point with density of states, 2 runs (40 atoms, 140 k-points, 648-point k-mesh for the density of states, spin-polarised): 4.2 to 4.9 min each on 16 vCPUs (AMD EPYC).", "Of these, the runs added for the analysis of the shells (methods run: r²SCAN+U) used 78 vCPU-minutes.", "Of these, the runs added for the analysis of the Fermi level (methods run: r²SCAN+U) used 67 vCPU-minutes.", "A calculation may also rest on runs that weren't added for it."]}}